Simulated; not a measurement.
{"formula": "AgCd2ZnF8", "space_group": "P-1", "property": "magnetic ground state among collinear orders", "method": {"name": "r²SCAN", "program": "dft", "known_error": "On insulators without a U in our tests, it told rightly whether a magnet has a net moment or is an antiferromagnet in 124 of 135, missed measured ordered moments by 0.4 μB on average, and gave an order to 9 of 22 that really have none. Its competing phases and elements may have used any of our builds. Put on one zero, their energies agreed within 0.13 meV per atom in nine of ten, but about one magnetic run in fifty ended in another state."}, "notes": ["The moments are spins alone, and a site's is that within a sphere whose radius is about 0.4 of its atom's shortest bond.", "A label such as F2 counts that element's sites, in the structure's order."], "caution": "Some of these results are doubtful; see the notes after them.", "values": {"magnetic_order": "antiferromagnetic", "kind_of_order_is_decided_in_this_method": true, "net_moment_μB_per_formula_unit": 0.0, "site_moments_μB": {"Ag": [0.58, -0.58], "F2": [0.09, -0.09], "F4": [0.09, -0.09]}, "list_of_orders": [{"order": "the ground state's order (spins opposed in all of the Ag–Ag pairs at 4.90 Å, none at 4.95 Å and none at 6.96 Å)", "energy_meV_per_magnetic_atom": -5.4}, {"order": "spins opposed in none of the Ag–Ag pairs at 4.90 Å, all at 4.95 Å and none at 6.96 Å", "energy_meV_per_magnetic_atom": -5.3}, {"order": "spins opposed in all of the Ag–Ag pairs at 4.90 Å, none at 4.95 Å and all at 6.96 Å", "energy_meV_per_magnetic_atom": -5.3}, {"order": "spins opposed in none of the Ag–Ag pairs at 4.90 Å, all at 4.95 Å and all at 6.96 Å", "energy_meV_per_magnetic_atom": -5.1}, {"order": "parallel spins", "energy_meV_per_magnetic_atom": 0}]}, "structure": {"cell": {"a": 4.902, "b": 4.951, "c": 6.961, "alpha": 87.4, "beta": 88.36, "gamma": 88.98}, "sites": [["Ag", "1a", 0, 0, 0], ["Cd", "2i", 0.4907, 0.5008, 0.7414], ["Zn", "1b", 0, 0, 0.5], ["F", "2i", 0.1684, 0.2224, 0.2865], ["F", "2i", 0.1666, 0.1906, 0.7409], ["F", "2i", 0.3119, 0.7323, 0.4937], ["F", "2i", 0.3219, 0.7144, 0.9992]], "relaxed_in": "r²SCAN", "starting_structure": "a calculated one from the Alexandria database"}, "ground_state": {"method": "r²SCAN", "program": "dft", "energy_above_hull_meV_per_atom": 47}, "notes_on_the_results": {"notes": ["By their coarse meshes of k-points, the list's energies can be several meV off.", "Spins are opposed in all of the Ag–Ag pairs at 4.90 Å and in none at 4.95 Å. The spins form alternating (100) layers, 4.9 Å apart.", "This is the lowest state found from nine collinear starts. The list's distances and energies, per Ag, are from rougher runs with fewer k-points, on the structure relaxed from parallel spins. With the full k-points, and relaxed only where that promised a gain, this state lies 5.4 meV per Ag below parallel spins. Relaxing this order promised next to no gain, so its structure is the one to which the parallel start relaxed. The list leaves out further states, from −0.7 up.", "Without a U, the gap in r²SCAN of a compound with moments on an open d shell can be several times too narrow."]}}